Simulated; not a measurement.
{"formula": "Ge4Se9", "space_group": "Pca2_1", "property": "point defect", "of": {"defect": "Sb on Se's site", "site": ["Se", "4a", 0.1466, 0.341, 0.4809]}, "method": {"name": "r²SCAN+rVV10 supercell at one k-point, searched from several starting structures in PBEsol, corrected for its size, and set against HSE06's band edges, with the energies of the states that are stable or nearly so from a larger supercell of 208 atoms", "program": "VASP 6.6.1, with our DFT code for the band edges and the permittivity, and pydefect 0.10.1 for the correction", "known_error": "Twenty-four acceptors' levels were 0.26 eV from measured ones on average, and mostly too deep; formation energies were 0.5 eV off for Schottky and Frenkel pairs, nearly all in halides, and a like calculation of neutral oxygen vacancies was 0.8 eV off; those tests had no larger supercell, with which 21 acceptors' error fell from 0.22 to 0.16 eV."}, "notes": ["Only the nearest neighbours are listed, so longer bonds may be left out. An element's sites are numbered in the order in which the structure lists them.", "The remaining notes are on the crystal's structure and ground state.", "The gap in r²SCAN+rVV10 is typically 20 to 30% too narrow, by our tests."], "caution": "Some of these results are doubtful; see the notes after them.", "values": {"host_band_gap_eV": 2.27, "stable_charges": [1, 0, -1], "transition_levels": [{"charges": "+1/0", "above_valence_band_eV": 0.69, "below_conduction_band_eV": 1.58}, {"charges": "0/-1", "above_valence_band_eV": 1.61, "below_conduction_band_eV": 0.66}], "formation_energy_with_fermi_level_at_valence_band_top_eV": {"+1": 1.31, "0": 2.01, "-1": 3.62}, "formation_energy_with_fermi_level_in_mid_gap_eV": 2.01, "growth_for_these_energies": {"favours_the_defect": "most", "chemical_potentials_from_elements_at_0_K_eV": {"Sb": -0.73, "Se": 0.0}, "in_equilibrium_with": ["the phases into which the crystal would decompose, in its place", "solid GeSe₂ from the Materials Project", "solid SbSe₂ (structure by analogy)"]}, "unpaired_electrons": {"+1": 0, "0": 1, "-1": 0}, "capture_of_a_carrier": {"charge_before": -1, "captures": "hole", "zero_phonon_line_eV": 1.61, "relaxation_energy_eV": 0.27, "mean_phonon_energy_meV": 20, "huang_rhys_factor": null, "classical_barrier_to_nonradiative_capture_eV": 1.64, "emission_peak_if_radiative_eV": 1.34, "emission_width_at_300_K_eV": 0.29}}, "structure": {"cell": {"a": 17.842, "b": 7.03, "c": 12.094}, "sites": [["Ge", "4a", 0.0418, 0.1752, 0], ["Ge", "4a", 0.145, 0.6793, 0.498], ["Ge", "4a", 0.1691, 0.8101, 0.9217], ["Ge", "4a", 0.2261, 0.308, 0.934], ["Se", "4a", 0.0082, 0.329, 0.8312], ["Se", "4a", 0.0436, 0.8386, 0.9793], ["Se", "4a", 0.0525, 0.7569, 0.6317], ["Se", "4a", 0.1093, 0.8286, 0.3295], ["Se", "4a", 0.149, 0.2954, 0.0922], ["Se", "4a", 0.1466, 0.341, 0.4809], ["Se", "4a", 0.1774, 0.5366, 0.8083], ["Se", "4a", 0.2157, 0.0538, 0.8058], ["Se", "4a", 0.2432, 0.7878, 0.0811]], "relaxed_in": "r²SCAN+rVV10", "starting_structure": "a measured one from the Crystallography Open Database"}, "ground_state": {"method": "r²SCAN+rVV10", "program": "our DFT code", "energy_above_hull_meV_per_atom": 6, "magnetic_order": "none"}, "notes_on_the_results": {"notes": ["Charges from +1 to −1 were calculated, in a supercell of 104 atoms whose images lie 14.0 Å apart. There, at one mean-value k-point, away from Γ, VASP relaxed 59 defect structures with PBEsol, and then, with r²SCAN+rVV10, the best at each charge that the defect held. A relaxation stops, often at its first step in the second functional, once it is predicted to gain under 4 meV more in the first or 8 meV in the second, and that gain is counted. One that runs out of steps may have up to 50 meV left. The size correction (after Kumagai and Oba) uses a static permittivity taken as 5.4 to 10.0 by axis. In our DFT code's perturbation theory with r²SCAN a polar vibration is too near zero in frequency to fix the permittivity, and that vibration is taken as real and very soft. Each of three sites of Se had its own search through the charges. The numbers here are for the site Se6, on which the defect costs least in r²SCAN+rVV10, to within 0.05 eV, at a charge of 0. Of the nine sites that Se has, only three were calculated.", "Aligned by the mean electrostatic potential, HSE06's valence-band top lies 0.30 eV below r²SCAN+rVV10's, and its conduction-band bottom 0.29 eV above r²SCAN+rVV10's, whose gap is 1.69 eV with the supercell's settings. Unless it is said below, a deep level stays put while those edges move, so its depth changes by that edge's shift.", "With r²SCAN+rVV10, VASP also relaxed the states that are stable or nearly so in a larger supercell, of 208 atoms whose images lie 18.5 Å apart, and corrected them likewise. That changed their energies by −0.02 eV at +1, +0.01 eV at 0 and 0.00 eV at −1. The results include those changes, while the structures, the relaxation that follows a capture and any other state's energy are the first cell's. Counting from the valence-band top, the first cell alone gave (+1/0) at 0.66 eV; (0/−1) at 1.62 eV.", "At a charge of −1, it has 2 Ge at 2.60 to 2.63 Å, where Se had 2 Ge at 2.35 to 2.39 Å, and lies 0.7 Å off the site. At a charge of 0, with one unpaired electron and 71% of the atoms' spin on one Sb, it has 2 Ge at 2.64 Å, where Se had 2 Ge at 2.35 to 2.39 Å, and lies 0.5 Å off the site. At a charge of +1, it has 1 Se at 2.62 Å and 2 Ge at 2.64 to 2.70 Å, where Se had 2 Ge at 2.35 to 2.39 Å, and lies 1.4 Å off the site, and one Ge atom has moved 1.0 Å off its site.", "These energies put the crystal 6 meV per atom above its competing phases of other formulas, which is within the functional's error, so it is taken as level with them, which narrows the chemical potentials' range or fixes them.", "At a charge of −1 the defect can capture a hole from the valence-band top, which frees 1.61 eV. The atoms then move, by 12.1 amu^½ Å in mass-weighted distance, and give 0.27 eV to phonons, so the emission peaks at 1.34 eV. Of that relaxation, 0.05 eV is the correction for the cell's size, mostly for the ions' polarisation beyond it. The motion and its forces are only those within the cell. By the forces that set off that motion, the phonons' mean energy is 20 meV, and so the Huang–Rhys factor is 14. That makes the band 0.17 eV wide at half its height in the cold, and 0.29 eV at 300 K. The two states' parabolas cross 1.6 eV up, which is the classical barrier to capture without light. Any error in HSE06's gap passes into these energies. Stiff modes rule the phonons' mean energy, and far softer ones the atoms' motion, so that Huang–Rhys factor can't be trusted. The hole is taken from its band's edge, though by this method it first traps itself in this crystal, by 0.16 eV, which would lower the zero-phonon line by as much. In our tests in GaN, this method's emission peaks were 0.15 to 0.9 eV too low.", "The levels on the other sites are only for information, and are from r²SCAN+rVV10's energies in the first supercell, counted from HSE06's valence-band top. On Se7 it costs 0.05 eV more in mid-gap, and has (+1/0) at 0.91 eV; (0/−1) at 0.99 eV. On Se5 it costs 0.05 eV less in mid-gap, and has (+1/0) at 0.70 eV; (0/−1) at 1.60 eV."]}, "run_times": {"this_property": ["Our DFT code, r²SCAN single point (52 atoms, 8 k-points): 72 s on 4 vCPUs (AMD EPYC).", "Our DFT code, r²SCAN single point (52 atoms, 36 k-points): 72 s on 16 vCPUs (AMD EPYC).", "Our DFT code, r²SCAN single point with band energies, 3 runs (52 atoms): from 37 s (8 k-points, bands at 4 k-points) to 88 s (8 k-points, bands at 27 k-points) on 16 vCPUs (AMD EPYC), summing to 2.9 min.", "Our DFT code, HSE06 single point (52 atoms, 4 k-points): 8.1 min on 32 vCPUs (AMD EPYC).", "Our DFT code, r²SCAN DFPT Γ-point phonons, permittivity and Born charges with their ground state (52 atoms, 12 k-points, further k-points of its own for the field's response): 16 min on 16 vCPUs (AMD EPYC).", "pydefect, finite-size charge corrections, 60 runs: 2 to 4 s each on 4 vCPUs, summing to 2.6 min.", "Its runs, timed or not, include those on the perfect crystal, and any on an element, but not those behind its hull of competing phases."]}}